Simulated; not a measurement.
{"formula": "Ca3AgO4", "space_group": "Cmmm", "property": "refractive index and optical absorption", "method": {"name": "r²SCAN by independent particles, moved to HSE06's gap, without excitons, local fields, phonons or spin–orbit coupling", "program": "dft", "known_error": "We have no test on magnets, and in our tests on 54 other crystals with direct gaps over 1.2 eV, it missed the refractive index measured below the gap by 3% on average."}, "notes": ["The onsets share the error of HSE06's gap. We have no test on such magnets, and in our tests on 44 magnetic insulators of 3d metals HSE06 missed the measured gap by 0.7 eV on average.", "The remaining notes are on the crystal's structure and ground state.", "r²SCAN can choose the wrong magnetic order, or give one to a crystal that really has none."], "caution": "Some of these results are doubtful; see the notes after them.", "structure": {"cell": {"a": 6.83, "b": 9.195, "c": 3.449}, "sites": [["Ag", "2a", 0, 0, 0], ["Ca", "2b", 0.5, 0, 0], ["Ca", "4f", 0.25, 0.25, 0.5], ["O", "4h", 0.2713, 0, 0.5], ["O", "4i", 0, 0.2413, 0]], "relaxed_in": "r²SCAN", "starting_structure": "a calculated one from the Alexandria database"}, "values": {"refractive_index_at_long_wavelengths": 2.42, "electronic_permittivity": 5.87, "refractive_index_at_589_nm": 1.57, "refractive_index_at_589_nm_by_polarisation": {"along a": 1.68, "along b": 1.63, "along c": 1.52}, "birefringence_at_long_wavelengths": 0.245, "birefringence_at_589_nm": 0.145, "abbe_number": null, "onset_of_direct_absorption_at_1_per_μm_eV": 1.47, "onset_above_band_gap_eV": 0.13, "onset_of_direct_absorption_at_10_per_μm_eV": 1.52, "direct_absorption_at_589_nm_per_μm": 27, "efficiency_of_an_ideal_solar_cell_0.5_μm_thick_by_direct_absorption_percent": 28.7}, "ground_state": {"method": "r²SCAN", "program": "dft", "energy_above_hull_meV_per_atom": 68, "magnetic_order": "antiferromagnetic"}, "notes_on_the_results": {"notes": ["Every transition is moved up by 0.96 eV, which makes the least direct gap 1.47 eV, as in HSE06. The band gap in HSE06 is 1.33 eV, and without phonons nothing is absorbed between the two.", "The transition across r²SCAN's least direct gap is weak: its Kane energy 2|p|²/m is 0.07 eV, as a mean over polarisations (0.12 along a, 0.10 along b and 0.00 along c). No transition at that point up to 3.0 eV higher has a mean Kane energy of 1 eV. But absorption is strong just above that gap, so the transition across the least direct gap doesn't describe the edge.", "The polarisations' onsets lie close together: their spread, from where one reaches 1 per μm to where all do, is 0.01 eV.", "Up to 8 eV, the mean ε₂, smoothed by 0.1 eV, has peaks of 8.2 at 1.8 eV, 2.6 at 2.6 eV and 4.9 at 3.8 eV.", "Light of 589 nm lies above the direct gap, so the index there is the real part of a complex one, which we haven't tested and which can change fast with the wavelength. The mean index rises by 0.2919 from 656 to 486 nm, for an Abbe number of 1.9, which doesn't count, since the crystal absorbs at or near those wavelengths.", "Sunlight (AM1.5G) offers 35.2 mA/cm² above the band gap of 1.33 eV, of which a film 500 nm thick on a mirror, with no reflection at its front, absorbs 30.2 by direct transitions. With only the radiative loss of a perfect absorber with that gap, a film's efficiency would be 28.7%. That is as uncertain as the absorption near the edge.", "The shift exceeds the gap that it corrects, so the strength of the absorption near the edge is uncertain. Where that absorption is strong, the index is uncertain too, even at long wavelengths. In a magnet one shift for all transitions is crude, and those within an ion's own shell, which colour many such crystals, are missing.", "The order of its spins splits polarisations that the given structure makes alike, so the spread of the onsets is unsure, and the birefringence may owe something to that order.", "The remaining notes are on the crystal's structure and ground state.", "Another structure of this formula, one from OQMD in space group Pm-3m, lies 61 meV per atom below the crystal.", "Without a U, the gap in r²SCAN of a compound with moments on an open d shell can be several times too narrow."]}, "run_times": {"this_property": ["HSE06 single point with band energies (16 atoms, 36 k-points, bands at 12 k-points, spin-polarised): 42 s on 16 vCPUs (AMD EPYC).", "r²SCAN single point with independent-particle optics (16 atoms, 432 k-points, 216-point k-mesh for the optics, 151 bands, k·p interpolation between the k-points, spin-polarised): 65 s on 16 vCPUs (AMD EPYC).", "r²SCAN single point with independent-particle optics (16 atoms, 432 k-points, 1 k-point for the optics, 51 empty bands, spin-polarised): 54 s on 16 vCPUs (AMD EPYC).", "Together these used 43 vCPU-minutes."]}}